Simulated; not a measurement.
{"formula": "K4Nb6O17", "space_group": "Pnma", "property": "a calculation that gave no result", "of": "the gap in a hybrid made for molecules, with unscreened exchange at long range", "method": {"name": "a long-range corrected hybrid, starting from the crystal as relaxed in r²SCAN", "program": "The DFT code and perhaps", "settings": {"hybrid": "LC-wPBE"}, "in_general": "CAM-B3LYP (Yanai et al., 2004) and LC-ωPBE (Vydrov and Scuseria, 2006) lack a crystal's screening. Spin–orbit coupling and zero-point motion are left out. Allowing for those, in our tests CAM-B3LYP's gaps were 1 to 3 eV too wide in semiconductors and main-group oxides, and LC-ωPBE's 4 to 5, reaching 5 and 7 with partly filled d shells. CAM-B3LYP was within about 1 eV in alkali halides and alkaline-earth fluorides. The DFT code gives the levels and the moments. Our own scripts find the band edges, taking levels between the k-mesh's points from a like hybrid of shorter range."}, "notes": ["Its times may leave out other runs that it had begun."], "structure": {"cell": {"a": 33.088, "b": 7.829, "c": 6.496}, "sites": [["K", "4c", 0.0192, 0.25, 0.2214], ["K", "4c", 0.084, 0.25, 0.6629], ["K", "4c", 0.2174, 0.25, 0.3479], ["K", "4c", 0.281, 0.25, 0.8466], ["Nb", "4c", 0.4051, 0.25, 0.3574], ["Nb", "4c", 0.4514, 0.25, 0.8143], ["Nb", "8d", 0.1259, 0.0069, 0.2341], ["Nb", "8d", 0.1748, 0.0025, 0.7907], ["O", "4c", 0.0036, 0.25, 0.6286], ["O", "4c", 0.1199, 0.25, 0.211], ["O", "4c", 0.1694, 0.25, 0.7727], ["O", "4c", 0.3424, 0.25, 0.2813], ["O", "4c", 0.3805, 0.25, 0.6946], ["O", "4c", 0.4296, 0.25, 0.1056], ["O", "4c", 0.4545, 0.25, 0.5107], ["O", "8d", 0.068, 0.5118, 0.3057], ["O", "8d", 0.1087, 0.5125, 0.9091], ["O", "8d", 0.1488, 0.0033, 0.4937], ["O", "8d", 0.1793, 0.5018, 0.0889], ["O", "8d", 0.2255, 0.5238, 0.707]], "relaxed_in": "r²SCAN", "starting_structure": "a measured one from the Crystallography Open Database"}, "notes_on_the_results": {"notes": ["The run of LC-ωPBE didn't finish."]}, "run_times": {"this_calculation": ["LC-ωPBE single point (108 atoms, 9 k-points): 26 min on 32 vCPUs (AMD EPYC).", "The DFT code, double-range-separated hybrid single point with band energies, unfinished (108 atoms, 9 k-points, bands at 1 k-point): 10 h on 32 vCPUs (AMD EPYC).", "Together these used 334 vCPU-hours."]}}